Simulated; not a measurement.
{"formula": "CoRuIr", "space_group": "Cmcm", "property": "band gap", "method": {"name": "HSE06, without phonons or spin–orbit coupling", "program": "dft", "known_error": "In our tests HSE06 closed several narrow gaps, of up to 0.3 eV, and an optical one of 0.75 eV. A zero can also be false where the real crystal has a lower symmetry."}, "notes": ["The remaining notes are on the crystal's structure and ground state.", "r²SCAN puts the magnetic metals Cr, Fe and Co too low in energy beside many of their compounds, so one that has been made can seem unstable, most of all where that element is among its competing phases.", "r²SCAN can give a metal moments that are too large, or that the real one lacks, and can choose the wrong order."], "structure": {"cell": {"a": 2.677, "b": 13.66, "c": 4.261}, "sites": [["Co", "4c", 0, 0.2232, 0.25], ["Ru", "4c", 0, 0.5587, 0.25], ["Ir", "4c", 0, 0.8846, 0.25]], "relaxed_in": "r²SCAN", "starting_structure": "a calculated one from the Alexandria database"}, "values": {"band_gap_eV": 0.0}, "ground_state": {"method": "r²SCAN", "program": "dft", "energy_above_hull_meV_per_atom": 86, "band_gap_eV": 0.0, "band_gap_with_spin_orbit_eV": 0.0, "magnetic_order": "antiferromagnetic"}, "run_times": {"this_property": ["HSE06 single point with band energies (12 atoms, 120 k-points, bands at 10 k-points, spin-polarised): 1.9 min on 16 vCPUs (AMD EPYC).", "HSE06 single point (12 atoms, 120 k-points, spin-polarised): 91 s on 16 vCPUs (AMD EPYC).", "Together these used 55 vCPU-minutes."]}}